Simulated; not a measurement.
{"formula": "Sr2GeAsP", "space_group": "P2_1/m", "property": "optical response and colour of a metal", "method": {"name": "r²SCAN+rVV10", "program": "dft", "known_error": "In our tests on 21 metals, its reflectance near 633 nm missed the measured one by 4 percentage points in the median, but by 19 to 28 in copper, TiN and AuAl₂, and in an earlier test by 38 in VN."}, "notes": ["The spectrum is that of independent particles, without local fields or spin–orbit coupling. The free electrons' damping isn't calculated, but taken as 0.1 eV. The transitions between bands are smeared by 0.1 eV, and their lifetimes, which would smooth peaks and dips, are left out.", "A reflectance is a flat surface's at normal incidence, and the colour is that of its mirror reflection in daylight. They and ε are means over polarisations. The film is free-standing and has that mean ε, and the sunlight is AM1.5G. The sphere is far smaller than the wavelength, and a value for a range is a mean over photon energy. The dip is the lowest clear local minimum from 390 to 750 nm, and its place is only rough.", "The lowest plasmon is taken as the first energy at which ε₁ rises through zero with an ε₂ under 2, or under 5 if that zero is sharp. The strongest peak of energy loss can lie far higher. Over 8 eV ε₁ often grazes zero, so the plasmon can be many eV wide, and another zero could have counted. Its energy hasn't been tested against measurement."], "structure": {"cell": {"a": 7.305, "b": 4.426, "c": 8.343, "beta": 90.64}, "sites": [["Sr", "2e", 0.2414, 0.25, -0.0003], ["Sr", "2e", 0.2407, 0.25, 0.4968], ["Ge", "2e", 0.5732, 0.25, 0.7631], ["As", "2e", 0.9043, 0.25, 0.7489], ["P", "2e", 0.5635, 0.25, 0.2612]], "relaxed_in": "r²SCAN+rVV10", "starting_structure": "a calculated one from the Alexandria database"}, "values": {"unscreened_plasma_energy_of_free_electrons_eV": 3.16, "least_unscreened_plasma_energy_over_polarisations_eV": 0.73, "polarisation_of_plasmon_and_onset": "in the direction in which the crystal conducts best", "lowest_plasmon_eV": 12.84, "interband_onset_eV": null, "reflectance_percent": {"450 nm": 31, "550 nm": 35, "633 nm": 38, "650 nm": 39}, "permittivity_at_633_nm": {"ε1": 5.8, "ε2": 4.6}, "dip_in_reflectance": {"wavelength_nm": 470, "reflectance_percent": 30}, "interband_ε2": {"0.5 eV": 17, "0.75 eV": 21, "1 eV": 10, "1.25 eV": 4.7, "1.5 eV": 3.7, "2 eV": 4.7, "3 eV": 6.8, "5 eV": 7.4}, "colour_CIELAB": {"L*": 66, "a*": 0, "b*": 6, "C*": 6}, "sunlight_absorbed_by_an_opaque_piece_percent": 60, "daylight_through_a_10_nm_film_percent": 56, "width_of_hyperbolic_range_eV": 1.04, "absorption_of_a_small_sphere_in_water_um2_per_um3": {"400 to 700 nm": 17, "700 to 1350 nm": 4.1}, "mean_interband_ε2_from_800_to_2500_nm": 11}, "ground_state": {"method": "r²SCAN+rVV10", "program": "dft", "energy_above_hull_meV_per_atom": 121, "magnetic_order": "none"}, "notes_on_the_results": {"notes": ["The free electrons' plasma energy is 3.16 eV (5.1 along b, 1.8 along c and 0.7 along a). The plasmon is given for light polarised in the direction in which the crystal conducts best. That polarisation's ε₁ first rises through zero at 2.57 eV, but with an ε₂ of 4.7 that is too damped to count as a plasmon. With such a loss a zero counts only if its width is under a fifth of its energy, and this one's width is 0.67 eV. The lowest zero that is sharp, or has little loss, is the plasmon at 12.84 eV.", "Up to 8 eV, the mean ε₂ of the transitions between bands has a local peak of 11 at 4.4 eV. For light polarised in the direction in which the crystal conducts best, the ε₂ of the transitions between bands is already over 1 at 0.3 eV, the lowest energy that is looked at, so no onset is given. A clear window, in which it stays under 1 just above the plasmon, is looked for only where the plasmon lies under 5 eV.", "At 633 nm, by axis, ε is −4.1 + 5.3i along b, 7.3 + 2.6i along c and 14 + 5.8i along a. Depending on the polarisation, the reflectance runs from 23 to 55%, a contrast of 32 points.", "Between 0.5 and 5 eV, a small sphere of it in water absorbs with its most prominent peak at 2.46 eV, where its cross-section for each volume is 20 μm² per μm³ and ε is −1.5 + 5.0i for the polarisation that absorbs most. By 5 eV that cross-section has risen further, to 53. The sphere's plasmon needs ε₁ near −3.5 and a small ε₂.", "From 0.86 eV to 1.90 eV the crystal is hyperbolic: ε₁ is negative for one polarisation and positive for another, and in both larger in size than ε₂. The loss matters least at 1.28 eV, where ε is −24 + 11i along b and 11 + 1.5i along a. Its lower end is set by the negative ε₁, and just beyond it ε is −47 + 49i along b. Its upper end is set by the negative ε₁, and just beyond it ε is −5.0 + 5.1i along b. The next widest such range is from 0.31 to 0.56 eV."]}, "run_times": {"this_property": ["r²SCAN+rVV10 single point with independent-particle optics (10 atoms, 216 k-points, 149 bands, k·p interpolation between the k-points): 55 s on 16 vCPUs (Intel Xeon)."]}}